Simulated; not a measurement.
{"material": "amorphous SiO₂/largely crystalline HfO₂ with an oxide layer of 75% Sn and 25% Na", "family": "dipole layers between amorphous silica and largely crystalline hafnia", "design": {"dopant": "Na", "codopant": "Sn", "share": 75}, "added_cations_1e14_per_cm2": {"Na": 1.81, "Sn": 5.44}, "method": "Learned potentials made this structure. NEP89 quenched the two films, and PET-MAD relaxed them, and then, with every mass set to 25 u, melted the middle of the stack at 5000 K, held it at 3200 K for 4.5 ps, cooled it to 1400 K in 9 ps and then to 100 K, and relaxed it. r²SCAN at 500 eV (PAW, Γ point, dipole correction) then relaxed it for up to 12 steps, towards 0.12 eV/Å. Atoms tagged 0 stayed where the potentials put them, and those tagged 2 moved as one body. The undoped stacks' and crystalline oxides' values were calculated beforehand in the DFT code, with the same PAW files. A threshold shift is the vacuum step of a blank, which is the same stack with a layer of HfO₂, less this stack's.", "check_against_measurements": "This method missed its check: for six elements, differences between mean shifts were 0.32 V off, where 0.25 was allowed and predicting no change gives 0.44. That supports a large change's direction, and not its size. The other quantities are unchecked. No measured shift was compared for Na. No measured shift was compared for Sn.", "limits": "There is no silicon channel, gate metal or fixed charge, and the layer was put at the interface by hand. The potentials have no explicit long-range electrostatics. PET-MAD's energies favour large dipoles more than r²SCAN's do, so it probably exaggerates differences between layers. The slab's free faces can set its gap. The melt's height is fixed by an assumed volume for each oxide, which the added thickness mostly repeats.", "note": "This is one small glass. Its step scatters from glass to glass by 0.6 to 1.2 V, depending on the layer, so only the mean of many is a prediction. A state's shares are as the DFT code divides it among the atoms, and another division would give other shares.", "zero_of_the_shifts": "The blank only adds HfO₂ to HfO₂, which should shift nothing, yet its vacuum step lies 0.26 ± 0.05 V from that of the stack with no layer, for an unknown cause. So the zero of these shifts is unsure by about that much, and those from the blank were mostly more negative than the measured ones.", "threshold_shift_of_all_cells_V": {"mean": -0.454, "standard_error": 0.077, "cells": 123, "mean_from_the_stack_with_no_layer": -0.196}, "r2SCAN": {"vacuum_step_hafnia_less_silica_eV": -0.53, "slab_gap_eV": 2.554, "highest_filled_state_shares": {"O": 0.95, "Si": 0.0, "Hf": 0.05, "Sn": 0.0, "Na": 0.0}, "lowest_empty_state_shares": {"O": 0.58, "Si": 0.03, "Hf": 0.03, "Sn": 0.34, "Na": 0.01}, "threshold_shift_V": -0.615, "largest_force_left_eV_per_angstrom": 0.084, "dopants": {"Na": {"effective_coordination_number": 4.15, "oxygen_bond_angstrom": 2.516, "share_of_its_oxygens_on_Si": 0.67, "share_of_its_oxygens_on_Hf": 0.44}, "Sn": {"effective_coordination_number": 4.6, "oxygen_bond_angstrom": 1.998, "share_of_its_oxygens_on_Si": 0.5, "share_of_its_oxygens_on_Hf": 0.46}}, "Si_O_Si_bridges": 41, "oxygens_on_one_Si": 14, "O_O_bonds": 0}, "structure_from_the_learned_potentials": {"cell_angstrom": [10.5, 10.5, 29.0], "elements": "O O O O O O O O O Si O O Si Si O Si Si Si O O O O O O O Si O O O O O Si O O O O O O O O O O Si Si Si O Si O O O Si O O O Si Si O O Si Si Si O Si O Si Si O O Si O Si Si O Hf O O Hf Hf Hf O O Hf Hf O O O O Hf O O O O Hf Hf Hf Hf Hf O O O O Hf Hf O O O Hf O Hf O O O Hf Hf O O Hf O O Hf O Hf O O O Hf Hf O O O O O O Hf O O O O O O O O O O O Sn O Sn Sn Na Sn O O Sn O O O Na O O O Sn O O O", "tags": "011011101101010001010010001001110010000111001101111111010001000001001111211122121221111211221111112221122222122211212222221212211111221222121111111111111111111111111", "positions_angstrom": [[2.528, 2.356, 7.773], [2.4, 8.317, 10.989], [9.354, 0.402, 10.501], [9.384, 2.866, 5.5], [2.641, 0.373, 11.653], [8.32, 4.309, 12.672], [7.814, 7.237, 11.13], [5.701, 1.542, 8.158], [4.189, 2.014, 10.317], [2.338, 8.733, 9.412], [9.777, 0.232, 5.77], [10.051, 6.285, 12.243], [1.121, 2.605, 8.547], [7.331, 3.105, 13.084], [4.651, 5.591, 5.231], [5.046, 5.304, 8.385], [5.757, 1.38, 6.546], [10.107, 9.697, 9.681], [10.267, 6.33, 7.586], [8.139, 1.788, 12.504], [6.161, 8.542, 7.888], [0.676, 4.146, 8.391], [6.248, 7.876, 13.047], [8.3, 8.687, 6.219], [2.06, 7.514, 8.371], [2.782, 2.344, 6.155], [1.038, 9.4, 13.112], [6.246, 7.569, 5.445], [6.214, 5.723, 7.353], [10.018, 8.194, 10.315], [1.208, 9.915, 9.388], [9.355, 6.807, 10.881], [2.756, 3.814, 5.467], [6.211, 10.37, 6.071], [4.708, 2.012, 14.838], [10.495, 1.789, 7.706], [9.468, 9.701, 8.225], [2.093, 6.323, 6.062], [4.251, 1.66, 5.933], [3.815, 9.189, 8.919], [1.491, 2.318, 10.141], [7.474, 9.878, 11.856], [6.706, 8.83, 6.391], [8.045, 3.649, 6.087], [3.244, 7.518, 16.264], [6.864, 1.655, 10.325], [3.29, 5.213, 6.049], [4.694, 7.168, 15.512], [2.126, 7.239, 15.098], [4.777, 6.658, 9.236], [2.798, 1.905, 11.134], [5.558, 3.981, 9.246], [9.587, 1.367, 15.177], [5.702, 8.665, 10.533], [1.117, 7.121, 7.1], [7.925, 0.811, 11.239], [1.428, 1.684, 5.506], [7.371, 4.934, 5.259], [9.78, 4.975, 8.352], [2.423, 9.381, 12.242], [6.162, 5.963, 5.748], [6.855, 2.518, 6.11], [9.676, 9.382, 6.654], [8.59, 4.231, 7.527], [10.389, 1.69, 6.074], [5.135, 8.249, 9.095], [3.717, 4.89, 7.579], [0.492, 8.458, 6.409], [6.16, 2.082, 15.583], [9.382, 5.513, 9.841], [5.579, 2.351, 9.551], [6.826, 8.413, 11.651], [3.577, 9.069, 23.769], [10.016, 3.012, 16.13], [7.112, 0.222, 20.1], [1.873, 0.361, 18.309], [1.828, 2.668, 23.339], [1.828, 7.917, 23.337], [7.114, 4.088, 18.224], [7.079, 6.628, 23.706], [3.88, 2.708, 18.695], [3.577, 5.253, 22.239], [5.328, 7.916, 23.338], [3.191, 9.069, 16.674], [1.227, 2.504, 16.965], [9.106, 8.351, 18.74], [7.07, 5.327, 20.042], [0.081, 0.003, 22.238], [7.562, 8.714, 16.547], [8.792, 3.123, 17.69], [0.075, 3.819, 23.762], [5.326, 9.383, 21.949], [1.715, 2.398, 18.904], [5.286, 1.467, 19.611], [6.666, 6.908, 16.482], [0.158, 9.635, 18.398], [5.314, 6.701, 19.642], [3.688, 7.916, 19.881], [0.078, 6.629, 23.705], [3.579, 1.379, 23.711], [1.828, 4.132, 21.947], [7.078, 9.303, 18.608], [3.429, 9.474, 18.685], [8.83, 9.387, 21.945], [1.83, 1.406, 21.757], [8.831, 6.658, 21.751], [8.828, 2.666, 23.332], [0.079, 9.07, 23.763], [8.858, 1.626, 19.632], [7.075, 3.817, 23.758], [5.324, 1.404, 21.751], [7.079, 1.377, 23.702], [8.712, 6.653, 19.643], [2.014, 6.385, 19.536], [5.328, 6.655, 21.754], [5.583, 7.943, 17.999], [5.326, 2.667, 23.332], [8.827, 4.136, 21.944], [8.833, 1.407, 21.749], [0.077, 5.252, 22.237], [1.83, 6.654, 21.754], [7.078, 0.001, 22.236], [10.491, 2.718, 19.726], [3.578, 3.82, 23.765], [9.306, 7.604, 14.571], [7.077, 5.252, 22.237], [3.578, 0.002, 22.243], [0.058, 5.86, 20.003], [5.295, 10.472, 18.274], [1.458, 8.235, 18.807], [3.739, 5.408, 20.126], [3.682, 0.329, 20.178], [1.831, 9.381, 21.945], [8.829, 7.919, 23.334], [7.007, 7.9, 20.04], [3.578, 6.628, 23.709], [0.078, 1.378, 23.709], [5.325, 4.134, 21.943], [10.07, 4.563, 14.954], [7.078, 9.068, 23.762], [7.011, 2.692, 19.654], [5.46, 5.349, 17.826], [7.151, 5.899, 14.898], [8.725, 0.303, 17.952], [5.808, 3.297, 12.582], [3.669, 4.417, 17.425], [8.009, 5.955, 17.743], [4.155, 3.638, 13.691], [4.494, 7.174, 13.499], [2.953, 0.909, 15.966], [8.56, 10.383, 15.943], [6.738, 0.583, 15.697], [2.742, 2.88, 12.438], [8.885, 5.768, 13.906], [3.46, 4.33, 15.48], [10.458, 9.488, 16.233], [3.05, 6.49, 17.509], [0.145, 3.942, 11.879], [7.254, 2.966, 14.721], [1.956, 4.472, 18.532], [10.252, 0.094, 20.08], [0.568, 8.352, 14.693], [3.604, 8.896, 13.227], [6.022, 2.857, 17.013], [3.91, 5.469, 12.874]]}, "structure_after_r2SCAN": {"cell_angstrom": [10.5, 10.5, 29.0], "elements": "O O O O O O O O O Si O O Si Si O Si Si Si O O O O O O O Si O O O O O Si O O O O O O O O O O Si Si Si O Si O O O Si O O O Si Si O O Si Si Si O Si O Si Si O O Si O Si Si O Hf O O Hf Hf Hf O O Hf Hf O O O O Hf O O O O Hf Hf Hf Hf Hf O O O O Hf Hf O O O Hf O Hf O O O Hf Hf O O Hf O O Hf O Hf O O O Hf Hf O O O O O O Hf O O O O O O O O O O O Sn O Sn Sn Na Sn O O Sn O O O Na O O O Sn O O O", "tags": "011011101101010001010010001001110010000111001101111111010001000001001111211122121221111211221111112221122222122211212222221212211111221222121111111111111111111111111", "positions_angstrom": [[2.528, 2.356, 7.773], [2.452, 8.346, 10.934], [9.445, 0.474, 10.449], [9.384, 2.866, 5.5], [2.671, 0.411, 11.64], [8.293, 4.415, 12.482], [7.854, 7.323, 11.055], [5.701, 1.542, 8.158], [4.224, 2.013, 10.302], [2.361, 8.756, 9.365], [9.777, 0.232, 5.77], [10.102, 6.364, 12.174], [1.121, 2.605, 8.547], [7.364, 3.182, 12.928], [4.651, 5.591, 5.231], [5.046, 5.304, 8.385], [5.757, 1.38, 6.546], [10.162, 9.739, 9.652], [10.267, 6.33, 7.586], [8.21, 1.865, 12.422], [6.161, 8.542, 7.888], [0.676, 4.146, 8.391], [6.336, 8.014, 13.006], [8.3, 8.687, 6.219], [2.06, 7.514, 8.371], [2.782, 2.344, 6.155], [1.061, 9.406, 13.012], [6.246, 7.569, 5.445], [6.214, 5.723, 7.353], [10.091, 8.237, 10.278], [1.255, 9.956, 9.324], [9.389, 6.86, 10.815], [2.756, 3.814, 5.467], [6.211, 10.37, 6.071], [4.753, 2.086, 14.712], [10.495, 1.789, 7.706], [9.468, 9.701, 8.225], [2.093, 6.323, 6.062], [4.251, 1.66, 5.933], [3.83, 9.204, 8.854], [1.514, 2.315, 10.123], [7.53, 9.959, 11.733], [6.706, 8.83, 6.391], [8.045, 3.649, 6.087], [3.3, 7.58, 16.078], [6.944, 1.731, 10.251], [3.29, 5.213, 6.049], [4.754, 7.242, 15.342], [2.139, 7.225, 14.979], [4.773, 6.664, 9.23], [2.822, 1.928, 11.097], [5.566, 3.997, 9.238], [9.684, 1.486, 14.985], [5.686, 8.686, 10.52], [1.117, 7.121, 7.1], [8.01, 0.892, 11.159], [1.428, 1.684, 5.506], [7.371, 4.934, 5.259], [9.78, 4.975, 8.352], [2.464, 9.406, 12.186], [6.162, 5.963, 5.748], [6.855, 2.518, 6.11], [9.676, 9.382, 6.654], [8.59, 4.231, 7.527], [10.389, 1.69, 6.074], [5.131, 8.253, 9.082], [3.717, 4.89, 7.579], [0.492, 8.458, 6.409], [6.224, 2.148, 15.42], [9.358, 5.56, 9.802], [5.607, 2.374, 9.539], [6.879, 8.501, 11.58], [3.692, 9.164, 23.533], [10.165, 3.107, 15.928], [7.22, 0.324, 19.865], [1.996, 0.44, 18.074], [1.943, 2.764, 23.103], [1.944, 8.013, 23.101], [7.226, 4.186, 18.006], [7.195, 6.724, 23.47], [3.987, 2.817, 18.499], [3.692, 5.349, 22.003], [5.444, 8.012, 23.102], [3.248, 9.136, 16.453], [1.358, 2.571, 16.748], [9.216, 8.463, 18.531], [7.185, 5.424, 19.805], [0.197, 0.099, 22.002], [7.646, 8.838, 16.348], [8.919, 3.283, 17.444], [0.191, 3.914, 23.527], [5.442, 9.479, 21.714], [1.846, 2.46, 18.706], [5.42, 1.564, 19.372], [6.756, 7.032, 16.277], [0.283, 9.727, 18.179], [5.408, 6.79, 19.422], [3.797, 8.019, 19.68], [0.194, 6.725, 23.469], [3.695, 1.474, 23.476], [1.944, 4.228, 21.711], [7.194, 9.397, 18.399], [3.574, 9.554, 18.46], [8.946, 9.483, 21.71], [1.946, 1.502, 21.521], [8.947, 6.754, 21.515], [8.943, 2.762, 23.096], [0.194, 9.166, 23.527], [8.981, 1.734, 19.42], [7.191, 3.913, 23.522], [5.44, 1.5, 21.515], [7.195, 1.473, 23.466], [8.816, 6.758, 19.411], [2.098, 6.481, 19.328], [5.443, 6.751, 21.518], [5.664, 8.045, 17.788], [5.442, 2.763, 23.096], [8.943, 4.231, 21.708], [8.949, 1.503, 21.514], [0.193, 5.348, 22.001], [1.946, 6.75, 21.518], [7.194, 0.096, 22.0], [10.609, 2.814, 19.482], [3.694, 3.916, 23.529], [9.324, 7.602, 14.496], [7.193, 5.348, 22.001], [3.694, 0.098, 22.007], [0.154, 5.96, 19.773], [5.416, 10.574, 18.032], [1.559, 8.314, 18.582], [3.845, 5.494, 19.88], [3.806, 0.433, 19.931], [1.946, 9.477, 21.709], [8.945, 8.015, 23.098], [7.111, 7.992, 19.812], [3.693, 6.723, 23.473], [0.194, 1.474, 23.473], [5.441, 4.229, 21.707], [10.201, 4.596, 14.643], [7.194, 9.164, 23.526], [7.144, 2.798, 19.438], [5.567, 5.427, 17.594], [7.13, 5.943, 14.696], [8.833, 0.433, 17.73], [5.838, 3.3, 12.408], [3.757, 4.52, 17.263], [8.1, 6.081, 17.506], [4.239, 3.705, 13.557], [4.6, 7.219, 13.348], [2.929, 0.906, 15.749], [8.65, 10.505, 15.744], [6.832, 0.661, 15.424], [2.761, 2.946, 12.377], [8.883, 5.804, 13.762], [3.592, 4.468, 15.31], [10.531, 9.586, 16.025], [3.169, 6.58, 17.347], [0.531, 4.098, 12.252], [7.265, 3.098, 14.564], [2.03, 4.55, 18.321], [10.372, 0.193, 19.848], [0.59, 8.336, 14.571], [3.648, 8.92, 13.163], [6.136, 2.866, 16.879], [4.03, 5.525, 12.688]]}, "run_times": ["melt and quench of 2 cells with the learned potential PET-MAD, 64 runs (165 atoms): 2,116 to 9,102 s each on 4 vCPUs (AMD EPYC, Intel Xeon).", "r²SCAN relaxation, 128 runs (165 atoms): 138 to 1,027 s each on 16 vCPUs (AMD EPYC, Intel Xeon).", "HSE06 single point, 4 runs (165 atoms): 750 to 912 s each on 16 vCPUs (Intel Xeon)."]}